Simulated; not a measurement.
{"formula": "NiIr3", "space_group": "I4/mmm", "property": "magnetic ground state among collinear orders", "method": {"name": "r²SCAN", "program": "dft", "known_error": "On metals of V to Ni other than oxides and halides in our tests, it told rightly whether a magnet has a net moment or is an antiferromagnet in 82 of 96, made strong magnets' net moments 14% too large on average, and gave moments to 13 of 22 that have no magnetic order. Its competing phases and elements may have used one too. Put on one zero, their energies agreed within 0.13 meV per atom in nine of ten, but about one magnetic run in fifty ended in another state."}, "notes": ["The moments are spins alone, and a site's is that within a sphere whose radius is about 0.4 of its atom's shortest bond.", "A label such as Ir1 counts that element's sites, in the structure's order.", "The values with spin–orbit coupling rest on a further run, with no atom moved and the spins started along c. All the others leave it out.", "Moments that are too large can reverse the polarisation's sign, as they do in iron.", "In our tests r²SCAN made most magnetic metals' net moments too large, a few by over half. A weak moment can be several times too large, and even a large one may not be real."], "caution": "Some of these results are doubtful; see the notes after them.", "structure": {"cell": {"a": 3.769, "c": 7.561}, "sites": [["Ni", "2a", 0, 0, 0], ["Ir", "2b", 0, 0, 0.5], ["Ir", "4d", 0, 0.5, 0.25]], "relaxed_in": "r²SCAN", "starting_structure": "a calculated one from the Materials Project"}, "values": {"magnetic_order": "ferromagnetic", "kind_of_order_is_decided_in_this_method": true, "net_moment_μB_per_formula_unit": 1.26, "magnetisation_T": 0.27, "site_moments_μB": {"Ni": 0.73, "Ir1": 0.22, "Ir2": 0.18}, "spin_polarisation_at_fermi_level_percent": -19, "with_spin_orbit": {"sizes_of_spin_moments_μB": {"Ni": 0.7, "Ir": 0.19}, "net_spin_moment_μB_per_formula_unit": 1.21}, "without_it_on_the_same_k_points": {"sizes_of_spin_moments_μB": {"Ni": 0.73, "Ir": 0.19}, "net_spin_moment_μB_per_formula_unit": 1.24}, "list_of_orders": [{"order": "parallel spins", "energy_meV_per_magnetic_atom": 0}, {"order": "spins opposed in 1/4 of the Ni–Ni pairs at 3.77 Å and 1/4 at 4.63 Å (0.2 μB on only half of the Ir)", "energy_meV_per_magnetic_atom": 9.3}, {"order": "spins opposed in half of the Ni–Ni pairs at 3.77 Å and half at 4.63 Å (no moment on Ir)", "energy_meV_per_magnetic_atom": 14.0}, {"order": "spins opposed in half of the Ni–Ni pairs at 3.77 Å and 3/4 at 4.63 Å (0.6 μB on Ni and 0.1 μB on Ir)", "energy_meV_per_magnetic_atom": 31}]}, "ground_state": {"method": "r²SCAN", "program": "dft", "energy_above_hull_meV_per_atom": 18}, "notes_on_the_results": {"notes": ["By their coarse meshes of k-points, the list's energies can be several meV off.", "The polarisation is averaged over about 0.1 eV, and is negative since it favours the minority spin.", "This is the lowest state found from seven collinear starts. The list's distances and energies, per Ni, are from rougher runs with fewer k-points, on the structure relaxed from parallel spins. With the two compared states relaxed and with the full k-points, the best other state of short period lies 16.4 meV per Ni higher. An order that turns over less often, as with two layers up and two down, lies closer to parallel spins, at +12.8 meV per Ni with the full k-points, but isn't counted as the best other state. The list leaves out further states, from +38 up."]}}